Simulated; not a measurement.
{"formula": "KNi(SeO4)2", "space_group": "P-1", "property": "band gap and magnetic moments under pressure", "method": {"name": "r²SCAN+U (U = 2.4 eV on Ni), from cells of slightly less and more volume with the shape and atoms relaxed, at 0 K", "program": "dft", "known_error": "In our tests of r²SCAN on nine mostly stiff crystals without moments, the gap's dE/d ln V was on average 1.0 eV from the measured one and its dE/dP 7 meV per GPa, though a soft crystal's error per GPa can be many times that, and those tests say nothing of a magnet's slopes."}, "notes": ["The remaining notes are on the crystal's structure and ground state.", "In our tests on oxides, the gap in r²SCAN with a U missed measured ones by 0.5 eV on average, and was about as often too wide as too narrow.", "r²SCAN+U can choose the wrong magnetic order, or give one to a crystal that really has none."], "caution": "Some of these results are doubtful; see the notes after them.", "structure": {"cell": {"a": 4.768, "b": 4.934, "c": 7.917, "alpha": 83.06, "beta": 85.69, "gamma": 67.72}, "sites": [["K", "1a", 0, 0, 0], ["Ni", "1b", 0, 0, 0.5], ["Se", "2i", 0.3811, 0.374, 0.3052], ["O", "2i", 0.237, 0.7842, 0.6878], ["O", "2i", 0.2328, 0.2386, 0.4754], ["O", "2i", 0.2855, 0.7269, 0.3225], ["O", "2i", 0.3014, 0.3227, 0.1198]], "relaxed_in": "r²SCAN+U (U = 2.4 eV on Ni)", "starting_structure": "a calculated one from the Open Quantum Materials Database"}, "values": {"gap_slope_with_pressure_meV_per_GPa": 27.3, "gap_slope_with_log_volume_eV": -0.73, "least_direct_gap_slope_with_log_volume_eV": -0.68, "log_moment_slope_with_log_volume": 0.84, "hydrostatic_bulk_modulus_GPa": 26.7}, "ground_state": {"method": "r²SCAN+U", "program": "dft", "energy_above_hull_meV_per_atom": 62, "band_gap_eV": 0.78, "magnetic_order": "antiferromagnetic"}, "notes_on_the_results": {"notes": ["With 2% less and more volume (steps of 0.02 in ln V), and the shape and atoms relaxed, in the same magnetic order, the pressure changes by +0.58 and −0.49 GPa, which is a bulk modulus of 26.7 GPa. Each 1% of volume changes a by 0.22%, b by 0.32% and c by 0.54%, and the angles too.", "The r²SCAN+U gap changes by +15 meV when squeezed and by −14 meV when stretched, so dE/d ln V is −0.73 eV and dE/dP is 27.3 meV per GPa.", "The least direct gap changes by +14 meV when squeezed and by −13 meV when stretched, so its dE/d ln V is −0.68 eV and its dE/dP is 25.6 meV per GPa.", "The integral of the spin density's size, which is 0.13 μB per atom, changes by −1.61% when squeezed and by +1.73% when stretched, so d ln m/d ln V is 0.84.", "A slope of under 1 eV in the volume is within the method's error, so even its sign is unsure."]}, "run_times": {"this_property": ["r²SCAN+U relaxation in a fixed cell, 11 runs (24 atoms, 112 k-points, spin-polarised): from 48 s (2 steps) to 2.8 min (7 steps) on 16 vCPUs (Intel Xeon), summing to 17 min.", "r²SCAN+U single point with band energies, 3 runs (24 atoms, 112 k-points, spin-polarised): from 40 s to 89 s (both of those: bands at 78 k-points) on 16 vCPUs (Intel Xeon), summing to 3.0 min.", "Together these used 5.3 vCPU-hours."]}}